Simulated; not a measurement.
{"formula": "Pb5Ge3O11", "space_group": "P3", "property": "the elastic constants, and the bulk, shear and Young's moduli, in a hybrid", "method": {"name": "small strains in a hybrid, starting from the crystal as relaxed in HSEsol", "program": "dft", "run_in": "HSEsol", "as_run": ["The DFT code strained the relaxed crystal in HSEsol. Its stresses are corrected for a coarse k-mesh by runs of r²SCAN."], "in_general": "The crystal is strained slightly along each independent direction, in the hybrid that relaxed it and its own magnetic order. Each cell's atoms are relaxed on a coarse k-mesh, and r²SCAN's change of stress on a fine one corrects for that, except in a magnetic or correlated insulator, or where a strain nearly closes r²SCAN's gap. The moduli are Hill's means at 0 K. The DFT code relaxes the crystal and each strained cell's atoms, and gives the stresses. Our own scripts combine them and fit the constants."}, "notes": ["The DFT code strained the relaxed crystal in HSEsol. Its stresses are corrected for a coarse k-mesh by runs of r²SCAN."], "structure": {"cell": {"a": 10.212, "c": 10.64}, "sites": [["Pb", "1a", 0, 0, 0], ["Pb", "1a", 0, 0, 0.3271], ["Pb", "1a", 0, 0, 0.6476], ["Pb", "1b", "1/3", "2/3", 0.3264], ["Pb", "1b", "1/3", "2/3", 0.6697], ["Pb", "1b", "1/3", "2/3", 0.9919], ["Pb", "3d", 0.3959, 0.0576, 0.5102], ["Pb", "3d", 0.4074, 0.0798, 0.143], ["Pb", "3d", 0.4116, 0.3396, 0.8507], ["Ge", "3d", 0.0551, 0.717, 0.1679], ["Ge", "3d", 0.0535, 0.3281, 0.8329], ["Ge", "3d", 0.0652, 0.7093, 0.4718], ["O", "3d", 0.0241, 0.6255, 0.318], ["O", "3d", 0.0848, 0.8309, 0.8716], ["O", "3d", 0.1532, 0.5261, 0.8322], ["O", "3d", 0.1669, 0.4167, 0.1543], ["O", "3d", 0.1657, 0.1659, 0.4893], ["O", "3d", 0.1921, 0.143, 0.159], ["O", "3d", 0.1958, 0.4606, 0.4734], ["O", "3d", 0.2847, 0.0325, 0.6897], ["O", "3d", 0.3588, 0.0951, 0.9419], ["O", "3d", 0.4306, 0.4198, 0.0598], ["O", "3d", 0.4343, 0.4292, 0.5817]], "relaxed_in": "HSEsol", "starting_structure": "a measured one from the Crystallography Open Database"}, "values": {"bulk_modulus_in_GPa": 37, "shear_modulus_in_GPa": 23, "Young's_modulus_in_GPa": 57}, "notes_on_the_results": {"notes": ["Elastic constants in GPa (atoms relaxed under strains of about 1%, x along a and y in the plane of a and b): C₁₁ = 69.5, C₁₂ = 25.9, C₁₃ = 15.0, C₃₃ = 83.2, C₄₄ = 20.5, C₁₄ = 0.2, C₁₅ = −2.2.", "A polycrystal, by Hill's mean: bulk modulus 37.1 GPa, shear modulus 23.1 GPa, Young's modulus 57.5 GPa, Poisson's ratio 0.24.", "Held at the hybrid's lattice and not its own, and with its atoms relaxed, r²SCAN gives a bulk modulus of 42.0 GPa and a shear modulus of 24.2 GPa."]}, "run_times": {"this_calculation": ["r²SCAN relaxation in a fixed cell for the elastic constants, 5 runs (57 atoms, 3×3×3 k-mesh): from 99 s (8 steps) to 4.9 min (7 steps) on 16 vCPUs, summing to 16 min.", "HSEsol relaxation in a fixed cell for the elastic constants, 4 runs (57 atoms, 3 k-points): from 21 min (6 steps) to 37 min (8 steps) on 16 vCPUs, summing to 2.0 h.", "r²SCAN single point for the elastic constants, 4 runs (57 atoms, 3 k-points): 30 to 32 s each on 4 vCPUs (Intel Xeon), summing to 2.0 min.", "r²SCAN single point for the elastic constants, 4 runs (57 atoms, 3×3×3 k-mesh): 32 to 62 s each on 16 vCPUs, summing to 3.2 min.", "Together these used 37 vCPU-hours."]}}